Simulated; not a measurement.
{"formula": "WMoSe3S", "space_group": "P3m1", "property": "refractive index and optical absorption", "method": {"name": "r²SCAN with spin–orbit coupling, by independent particles, with the shift that would give HSE06's gap without the coupling, and without excitons, local fields or phonons", "program": "dft", "known_error": "In our tests it missed 15 measured gaps of compounds of Tl, Pb or Bi by 0.4 eV on average, mostly too low, and eight refractive indices were 4% too high."}, "notes": ["Each transition is smeared by 0.1 eV, which limits how well an onset is placed.", "Local fields would lower the index and the absorption most for light polarised perpendicular to its layers. In our tests on four layered semiconductors, that index less the one within the layers was 0.2 to 0.6 too high, so a large birefringence may be half the real one, and a small one many times too small or of the wrong sign."], "caution": "Some of these results are doubtful; see the notes after them.", "values": {"refractive_index_at_long_wavelengths": 3.52, "electronic_permittivity": 12.4, "refractive_index_at_589_nm": 4.37, "refractive_index_at_589_nm_by_polarisation": {"across c": 4.82, "along c": 3.32}, "birefringence_at_long_wavelengths": 0.745, "birefringence_at_589_nm": 1.496, "abbe_number": null, "onset_of_direct_absorption_at_1_per_μm_eV": 1.65, "onset_above_band_gap_eV": 0.8, "onset_of_direct_absorption_at_10_per_μm_eV": 2.12, "direct_absorption_at_589_nm_per_μm": 9.6, "efficiency_of_an_ideal_solar_cell_0.5_μm_thick_by_direct_absorption_percent": 12.8}, "structure": {"cell": {"a": 3.267, "c": 25.938}, "sites": [["W", "1a", 0, 0, 0], ["W", "1b", "1/3", "2/3", 0.2461], ["Mo", "1a", 0, 0, 0.5004], ["Mo", "1b", "1/3", "2/3", 0.7541], ["Se", "1a", 0, 0, 0.1815], ["Se", "1a", 0, 0, 0.3108], ["Se", "1a", 0, 0, 0.6897], ["Se", "1a", 0, 0, 0.8185], ["Se", "1b", "1/3", "2/3", 0.4359], ["Se", "1b", "1/3", "2/3", 0.5648], ["S", "1b", "1/3", "2/3", 0.059], ["S", "1b", "1/3", "2/3", 0.941]], "relaxed_in": "r²SCAN+rVV10", "starting_structure": "a calculated one from the Alexandria database"}, "ground_state": {"method": "r²SCAN+rVV10", "program": "dft", "energy_above_hull_meV_per_atom": 11, "magnetic_order": "none"}, "notes_on_the_results": {"notes": ["Every transition is moved up by 0.27 eV, which without the coupling would make the least direct gap 1.10 eV, as in HSE06. The coupling narrows r²SCAN's least direct gap by 0.25 eV, to 0.58 eV, which the shift makes 0.85 eV. The band gap is taken as 0.85 eV too, since the change in r²SCAN's would leave the one in HSE06 at 0.90 eV, above that direct gap.", "Direct absorption that is under 1 per μm, but can still matter in a thick piece, begins at the least direct gap of 0.85 eV.", "Some polarisation reaches 1 per μm at 1.62 eV, and at 2.34 eV all of them do, a spread of 0.71 eV. By axis, it is first reached at 1.62 eV across c and 2.34 eV along c.", "Up to 8 eV, the mean ε₂, smoothed by 0.1 eV, has peaks of 16 at 3.4 eV and 13 at 5.1 eV.", "Light of 589 nm lies above the direct gap, so the index there is the real part of a complex one, which we haven't tested and which can change fast with the wavelength. The mean index rises by 0.2542 from 656 to 486 nm, for an Abbe number of 13.3, which doesn't count, since the crystal absorbs at or near those wavelengths.", "Sunlight (AM1.5G) offers 52.3 mA/cm² above the band gap of 0.85 eV, of which a film 500 nm thick on a mirror, with no reflection at its front, absorbs 25.4. With only the radiative loss of a perfect absorber with that gap, a film's efficiency would be 12.8%.", "Without the coupling, by the same functional and shift, absorption would reach 1 per μm at 1.82 eV, which is 0.84 eV above its band gap of 0.98 eV; the spread between polarisations would be 0.66 eV; at 589 nm the absorption would be 11 per μm and the index 4.39; a film's efficiency would be 12.5%.", "The onsets share the error of HSE06's gap. In our tests on 27 semiconductors to which it gave under 1 eV, HSE06 missed the measured gap by 0.2 eV on average.", "The remaining notes are on the crystal's structure and ground state.", "At its size, the gap in r²SCAN+rVV10 is typically 20 to 40% too narrow, by our tests, and can be under half the real one."]}, "run_times": {"this_property": ["r²SCAN single point, 2 runs (12 atoms): 12 s (49 k-points) and 14 s (225 k-points) on 4 vCPUs (AMD EPYC).", "r²SCAN single point with band energies (12 atoms, 144 k-points, bands at 78 k-points): 16 s on 16 vCPUs (AMD EPYC).", "r²SCAN single point with band energies, 2 runs (12 atoms, 144 k-points): 19 s (bands at 6 k-points) and 23 s (bands at 17 k-points) on 4 vCPUs (AMD EPYC).", "HSE06 single point with band energies (12 atoms, 144 k-points, bands at 3 k-points): 1.8 min on 16 vCPUs (AMD EPYC).", "HSE06 single point (12 atoms, 144 k-points): 62 s on 16 vCPUs (AMD EPYC).", "r²SCAN+SOC single point with band energies (12 atoms, 144 k-points, with a search for the band edges over many further k-points): 40 s on 16 vCPUs (AMD EPYC).", "r²SCAN+SOC single point with independent-particle optics (12 atoms, 144 k-points, 3,888-point k-mesh for the optics, 298 bands): 11 min on 16 vCPUs (AMD EPYC).", "r²SCAN single point with independent-particle optics (12 atoms, 144 k-points, 3,888-point k-mesh for the optics, 149 bands): 97 s on 16 vCPUs (AMD EPYC).", "r²SCAN single point with independent-particle optics (12 atoms, 144 k-points, 149 bands, k·p interpolation between the k-points): 82 s on 4 vCPUs (AMD EPYC).", "Together these used 4.5 vCPU-hours."]}}